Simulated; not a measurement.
{"formula": "Sc2Pd5Au5", "space_group": "C2/m", "property": "Mössbauer parameters", "of": {"nucleus": "197Au"}, "method": {"name": "r²SCAN", "program": "dft", "known_error": "Those of linear gold(I) were 11 to 38% too small, and those of square-planar gold(III) up to 1.9 mm/s off, most of all where the measured one is near zero."}, "notes": ["Spin–orbit coupling is left out, which can move the gradients at and beside Au. In our tests it moved some heavy elements' by next to nothing, and Bi's in Bi₂Se₃ by over half."], "values": {"sites": {"Au1": {"isomer_shift_mm_per_s": null, "quadrupole_splitting_mm_per_s": 2.13, "Vzz_1e21_V_per_m2": 19.4, "asymmetry": 0.45, "Vzz_axis": "towards a neighbouring Sc"}, "Au2": {"isomer_shift_mm_per_s": null, "quadrupole_splitting_mm_per_s": -1.46, "Vzz_1e21_V_per_m2": -13.4, "asymmetry": 0.4, "Vzz_axis": "at 44° to its shortest bond (to Pd)"}, "Au3": {"isomer_shift_mm_per_s": null, "quadrupole_splitting_mm_per_s": -0.96, "Vzz_1e21_V_per_m2": -8.22, "asymmetry": 0.8, "Vzz_axis": "along b"}}}, "structure": {"cell": {"a": 12.283, "b": 3.95, "c": 9.12, "beta": 116.3}, "sites": [["Sc", "4i", 0.4174, 0, 0.7444], ["Pd", "2a", 0, 0, 0], ["Pd", "4i", 0.0773, 0, 0.7478], ["Pd", "4i", 0.165, 0, 0.4992], ["Au", "2d", 0, 0.5, 0.5], ["Au", "4i", 0.2475, 0, 0.2535], ["Au", "4i", 0.336, 0, 0.003]], "relaxed_in": "r²SCAN", "starting_structure": "a calculated one from the Alexandria database"}, "ground_state": {"method": "r²SCAN", "program": "dft", "energy_above_hull_meV_per_atom": 12, "magnetic_order": "none"}, "notes_on_the_results": {"notes": ["The parameters are for atoms at rest. Velocities are for the γ ray of 77.3 keV. The splitting has the sign of eQVzz, for the ground level's tabulated quadrupole moment Q of +547 mb (Stone, IAEA, INDC(NDS)-0833, 2021). A site's number counts its element's sites in the structure's order.", "At Au1 the isomer shift comes out as +2.23 mm/s.", "At Au2 the isomer shift comes out as +2.10 mm/s.", "At Au3 the isomer shift comes out as +1.77 mm/s.", "By Löwdin's projections in the DFT code, Au1's d orbitals hold 9.67 electrons, and dxy + dx²−y² − (dxz + dyz)/2 − dz² is +0.06, with z along the axis of Vzz; Au2's d orbitals hold 9.70 electrons, and dxy + dx²−y² − (dxz + dyz)/2 − dz² is −0.02, with z along the axis of Vzz; Au3's d orbitals hold 9.69 electrons, and dxy + dx²−y² − (dxz + dyz)/2 − dz² is −0.01, with z along the axis of Vzz. These counts move charge from anions to cations, so they compare only between sites with like neighbours, and to about 0.03 electron. A positive imbalance makes Vzz more positive, but uneven p orbitals, which aren't counted, often outweigh it.", "The isomer shift is against a source in Pt, from the density at the nucleus by a straight line that is fitted to the measured shifts of 12 sites. It misses those by nearly a fifth of their range, so the shift isn't given as a value."]}, "run_times": {"this_property": ["r²SCAN single point with electric field gradients (12 atoms, 960 k-points): 35 s on 16 vCPUs (Intel Xeon).", "r²SCAN single point with electric field gradients on a coarser k-mesh as a check (12 atoms, 480 k-points): 50 s on 4 vCPUs (Intel Xeon).", "r²SCAN single point (12 atoms, 480 k-points): 30 s on 16 vCPUs (AMD EPYC).", "Together these used 21 vCPU-minutes."]}}